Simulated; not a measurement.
{"formula": "Hg3AsS4Br", "space_group": "P6_3mc", "property": "electric field gradients and quadrupole couplings", "method": {"name": "r²SCAN", "program": "dft", "known_error": "These runs use's own PAW data, which differ from the ground state's."}, "notes": ["The gradients are for atoms at rest. Vzz is the tensor's principal value of largest size. A coupling is the size of eQVzz/h, for the isotope's tabulated quadrupole moment Q (Stone, IAEA, INDC(NDS)-0833, 2021). A site's number counts its element's sites in the structure's order.", "Spin–orbit coupling is left out, which can move the gradients at and beside Hg. In our tests it moved some heavy elements' by next to nothing, and Bi's in Bi₂Se₃ by over half.", "We haven't compared a gradient at Hg with measurement, so the known error doesn't cover it.", "The remaining notes are on the crystal's structure and ground state.", "The gap in r²SCAN is typically 20 to 30% too narrow, by our tests."], "structure": {"cell": {"a": 7.505, "c": 9.626}, "sites": [["Hg", "6c", 0.496, 0.504, 0], ["As", "2a", 0, 0, 0.0128], ["S", "2b", "1/3", "2/3", 0.1328], ["S", "6c", 0.1492, 0.8508, 0.3874], ["Br", "2b", "1/3", "2/3", 0.7174]], "relaxed_in": "r²SCAN", "starting_structure": "a measured one from the Crystallography Open Database"}, "values": {"sites": {"Hg": {"Vzz_1e21_V_per_m2": 39.3, "asymmetry": 0.4, "Vzz_axis": "at 87° to its shortest bond (to S)", "isotope": "201Hg", "quadrupole_coupling_size_MHz": 368, "highest_NQR_line_MHz": 189}, "As": {"Vzz_1e21_V_per_m2": -17.7, "asymmetry": 0.0, "isotope": "75As", "quadrupole_coupling_size_MHz": 133, "highest_NQR_line_MHz": 66.4}, "S1": {"Vzz_1e21_V_per_m2": -4.11, "asymmetry": 0.0, "isotope": "33S", "quadrupole_coupling_size_MHz": 6.89, "highest_NQR_line_MHz": 3.44}, "S2": {"Vzz_1e21_V_per_m2": 10.3, "asymmetry": 0.69, "isotope": "33S", "quadrupole_coupling_size_MHz": 17.3, "highest_NQR_line_MHz": 9.3}, "Br": {"Vzz_1e21_V_per_m2": 3.76, "asymmetry": 0.0, "isotope": "79Br", "quadrupole_coupling_size_MHz": 28.1, "highest_NQR_line_MHz": 14.0}}}, "ground_state": {"method": "r²SCAN", "program": "dft", "energy_above_hull_meV_per_atom": 8, "magnetic_order": "none"}, "run_times": {"this_property": ["r²SCAN single point with electric field gradients (18 atoms, 100 k-points): 40 s on 4 vCPUs (Intel Xeon)."]}}